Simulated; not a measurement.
{"formula": "Ga2ZrI6", "space_group": "R-3", "property": "relaxed structure and formation energy", "method": {"name": "r²SCAN+rVV10", "program": "our DFT code", "known_error": "On layered crystals in our tests, it missed measured formation enthalpies by 0.08 eV per atom and volumes by 1.9% on average. Its competing phases and elements may have used any of our builds. Put on one zero, their energies agreed within 0.13 meV per atom in nine of ten, but about one magnetic run in fifty ended in another state."}, "notes": ["The values with spin–orbit coupling rest on a further run, with no atom moved. All the others leave it out. In our tests on six compounds, our DFT code and VASP differed by 0.01 eV per atom on average in the coupling's effect on the formation energy.", "The hull is built from a list of measured and predicted phases of these elements, in the same method. Most of those were relaxed by a learned potential and then loosely by DFT, which in a few left the potential's cell as it was.", "In our tests the cohesive energies of 22 transition metals missed by 0.4 eV per atom on average, and a compound carries its elements' errors in proportion.", "The gap of a halide in r²SCAN+rVV10 is typically 25 to 35% too narrow, by our tests."], "values": {"formation_energy_eV_per_atom": -0.744, "energy_above_hull_meV_per_atom": 12, "cohesive_energy_eV_per_atom": 3.05, "band_gap_eV": 1.25, "gap_is_direct": false, "least_direct_gap_eV": 1.28, "density_g_per_cm3": 4.87, "volume_Å3_per_atom": 37.61, "magnetic_order": "none", "formation_energy_with_spin_orbit_eV_per_atom": -0.728, "band_gap_with_spin_orbit_eV": 1.23, "least_direct_gap_with_spin_orbit_eV": 1.24, "dimensions_of_bonding": 2, "is_polar": false, "nearest_neighbours_Å": {"Zr–I": 2.87, "Ga–I": 3.15}, "neighbours": {"Ga": "6 I (3 at 3.15 and 3 at 3.19 Å) [GaI₆ octahedron, angles 80 to 99°]", "Zr": "6 I at 2.87 Å [ZrI₆ octahedron]", "I": "1 Zr at 2.87 Å and 2 Ga at 3.15 and 3.19 Å"}, "lowest_mixture_of_other_formulas": [{"formula": "ZrI4", "space_group": "P2/c", "share_of_atoms": 0.556, "formation_energy_eV_per_atom": -1.061, "structure_is_from": "the Materials Project"}, {"formula": "GaI2", "space_group": "C2/m", "share_of_atoms": 0.333, "formation_energy_eV_per_atom": -0.499, "structure_is_by_analogy": true}, {"formula": "Ga", "share_of_atoms": 0.111}], "energy_above_that_mixture_meV_per_atom": 12}, "structure": {"cell": {"a": 7.708, "c": 19.737}, "sites": [["Ga", "6c", 0, 0, 0.3272], ["Zr", "3a", 0, 0, 0], ["I", "18f", -0.0179, 0.2943, 0.9157]], "relaxed_in": "r²SCAN+rVV10", "before_relaxation": {"source": "a calculated one, made by putting other elements into a structure from the Materials Project or the Crystallography Open Database and relaxing it with the learned potential PET-OMat", "space_group": "R-3", "cell": {"a": 7.933, "c": 21.98}, "sites": [["Ga", "6c", 0, 0, 0.3338], ["Zr", "3a", 0, 0, 0], ["I", "18f", 0.0009, 0.2975, 0.9241]]}}, "notes_on_the_results": {"notes": ["DFT reaches this structure both by itself and after a learned potential has taken the relaxation's first steps. No distortion of lower symmetry was looked for, except any that an order of spins or orbitals brings, so the crystal may be unstable against one.", "Through its 6 I, Ga shares edges with 3 Ga and 3 Zr. Through its 6 I, Zr shares edges with 6 Ga.", "The strongest bonds, judged by their lengths, form layers, and the shortest contact between those is I–I at 4.16 Å.", "The formation energy is relative to α-Ga, ω-Zr (lower in r²SCAN+rVV10 than its usual form) and solid I₂.", "The GaI₂ in the mixture lies 15 meV per atom below a measured form, which is in space group R3c (COD 1537330).", "Another structure of this formula, one from Alexandria in space group P2_1/c, lies 3 meV per atom above the crystal, which counts as a tie, and its volume is about 3% smaller.", "No moments survive from a start with parallel spins.", "The band gap is indirect, from Γ to the zone-boundary point k = (0, 0.5, 1). The least direct gap lies at Γ. Here k is in the reciprocal axes of the conventional cell."]}, "run_times": {"relaxation_and_ground_state": ["Our DFT code, r²SCAN+rVV10 single point, 2 runs (9 atoms, 3×3×3 k-mesh, spin-polarised): 4 to 6 s each on 16 vCPUs (AMD EPYC).", "Our DFT code, r²SCAN+rVV10 single point (9 atoms, 25 k-points): 7 s on 4 vCPUs (Intel Xeon 6975P-C).", "Our DFT code, r²SCAN+rVV10 relaxation, 4 runs (9 atoms): from 7 s (25 k-points, 2 steps) to 17 s (3×3×3 k-mesh, 6 steps) on 4 vCPUs, summing to 49 s.", "Our DFT code, r²SCAN+rVV10 single point with band energies, 3 runs (9 atoms, 3×3×3 k-mesh): from 11 s (bands at 15 k-points) to 22 s (bands at 47 k-points) on 4 vCPUs, summing to 46 s.", "Our DFT code, r²SCAN+rVV10+SOC single point with band energies (9 atoms, 25 k-points, bands at 6 k-points): 16 s on 4 vCPUs (Intel Xeon Platinum 8488C).", "Together these used 11 vCPU-minutes."]}}